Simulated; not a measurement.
{"formula": "In7Te10", "space_group": "R32", "property": "phonon spectrum", "method": {"name": "harmonic phonons by finite displacements in r²SCAN+rVV10", "program": "The DFT code for the forces and phonopy 4.13 for the interpolation, with our own scripts for the force constants and sums", "known_error": "In our tests of r²SCAN on insulators without moments, the highest optical frequency at Γ, without any longitudinal shift, was typically 1.3% from the measured one (91 crystals) and the entropy at 298 K 1.2% (62), with nine in ten within about 6 and 4%, but one soft polar mode was 30% too low."}, "notes": ["The force constants are from frozen waves at 4 distinct wavevectors, on a superlattice that is at least 21 Å across.", "The LO–TO splitting is from Born charges and ε∞ found by perturbation theory with r²SCAN.", "The sums over the modes are given whether or not the crystal survives to each temperature, and leave out anharmonicity and thermal expansion.", "An instability between the calculated wavevectors could be missed, as could a weak one to a uniform strain.", "The Debye temperature is that of a Debye spectrum with the same mean frequency, and can lie far from the usual one, which rests on the sound waves.", "The dispersion's lines are in the reciprocal axes of the conventional cell, and run from Γ up to the wave that doubles the primitive cell. A point with * is interpolated, which is least sure for the lowest branches, and can make a real mode imaginary. At ζ = 0 the longitudinal modes have their shift for that direction. Only the lowest and the highest modes are listed, and … stands for the rest.", "Wavevectors q are in the reciprocal axes of the conventional cell.", "The values leave out spin–orbit coupling.", "The remaining notes are on the crystal's structure and ground state.", "The gap in r²SCAN+rVV10 is typically 20 to 30% too narrow, by our tests.", "With spin–orbit coupling a gap in r²SCAN+rVV10 is usually too narrow, so it needn't be nearer the real one than the gap without."], "caution": "The crystal's structure or ground state is in some doubt; see the notes after the results.", "values": {"has_imaginary_modes": false, "highest_frequency_cm-1": 198, "optical_frequencies_at_gamma_cm-1": [24, 26, 26, 28, 34, 34, 36, 36, 37, 38, 38, 38, 40, 40, 41, 43, 44, 44, 46, 46, 47, 49, 49, 52, 52, 52, 52, 53, 53, 57, 57, 58, 62, 62, 63, 65, 65, 66, 66, 68, 71, 77, 78, 78, 102, 110, 115, 115, 116, 118, 119, 119, 120, 120, 125, 125, 128, 129, 133, 133, 135, 141, 141, 141, 143, 146, 146, 150, 150, 152, 153, 153, 154, 156, 156, 156, 158, 158, 160, 160, 162, 162, 162, 168, 168, 170, 175, 180, 180, 184, 188, 188, 191, 191, 192, 192, 194, 194, 198], "frequencies_at_zone_boundary_cm-1": {"q = (0, 1/2, 1)": [19, 21, 24, 26, 28, 28, 31, 32, 32, 34, 36, 37, 38, 38, 39, 41, 41, 41, 42, 43, 44, 44, 45, 46, 46, 48, 51, 51, 52, 52, 54, 55, 55, 56, 58, 58, 60, 61, 64, 65, 67, 68, 70, 71, 76, 80, 80, 101, 111, 114, 115, 115, 116, 119, 120, 121, 123, 127, 127, 127, 129, 133, 133, 135, 139, 142, 142, 143, 146, 148, 149, 150, 152, 153, 154, 155, 156, 156, 157, 158, 160, 160, 161, 161, 163, 164, 166, 167, 170, 175, 180, 180, 187, 188, 188, 189, 191, 191, 193, 195, 197, 197], "q = (1/2, 0, 1/2)": [20, 20, 21, 22, 27, 28, 30, 31, 34, 34, 36, 37, 38, 39, 39, 40, 40, 42, 43, 43, 44, 45, 46, 46, 46, 50, 50, 50, 51, 51, 52, 54, 55, 57, 59, 59, 60, 62, 63, 66, 67, 69, 71, 71, 74, 77, 81, 101, 112, 114, 114, 117, 117, 118, 120, 121, 122, 126, 126, 128, 129, 132, 134, 135, 140, 141, 143, 144, 145, 148, 150, 151, 152, 152, 154, 155, 155, 156, 157, 158, 160, 160, 161, 161, 162, 166, 166, 168, 170, 178, 178, 181, 186, 188, 188, 190, 190, 192, 193, 194, 197, 198], "q = (0, 0, 3/2)": [23, 23, 24, 24, 30, 31, 31, 32, 33, 33, 34, 34, 34, 36, 36, 37, 37, 37, 39, 42, 42, 46, 46, 48, 48, 49, 49, 52, 52, 54, 55, 56, 56, 56, 56, 60, 60, 63, 63, 66, 66, 70, 70, 70, 77, 77, 81, 102, 110, 113, 114, 114, 118, 119, 119, 123, 123, 126, 127, 127, 131, 132, 134, 134, 139, 139, 144, 144, 144, 148, 148, 152, 153, 154, 154, 156, 156, 158, 158, 159, 159, 159, 160, 162, 162, 162, 166, 166, 169, 177, 177, 181, 187, 188, 188, 189, 189, 191, 194, 196, 197, 197]}, "dispersion_cm-1": {"(ζ, 0, 0)": {"ζ = 0": [0, 0, 0, 24, 27, 27, 28, 33, 33, 36, 36, 37, 37, 38, 38, 40, 41, 41, "…", 192, 192, 194, 198, 198], "ζ = 3/4*": [20, 23, 25, 25, 27, 29, 29, 32, 33, 34, 35, 36, 37, 38, 39, "…", 191, 193, 196, 197, 197], "ζ = 3/2": [19, 21, 24, 26, 28, 28, 31, 32, 32, 34, 36, 37, 38, 38, 39, "…", 191, 193, 195, 197, 197]}, "(ζ, ζ, 0)": {"ζ = 0": [0, 0, 0, 24, 27, 27, 28, 33, 33, 36, 36, 37, 37, 38, 38, 40, 41, 41, "…", 192, 192, 194, 198, 198], "ζ = 1/3*": [17, 18, 24, 26, 27, 27, 30, 30, 32, 35, 36, 37, 37, 39, 39, 40, "…", 191, 193, 195, 197, 198], "ζ = 1/2": [19, 21, 24, 26, 28, 28, 31, 32, 32, 34, 36, 37, 38, 38, 39, "…", 191, 193, 195, 197, 197]}, "(0, 0, ζ)": {"ζ = 0": [0, 0, 0, 26, 27, 27, 28, 33, 33, 36, 36, 37, 38, 38, 38, 40, 40, 41, 43, 44, 44, 46, 46, 47, "…", 191, 191, 192, 193, 194, 194, 198], "ζ = 3/4*": [19, 19, 24, 26, 27, 29, 32, 32, 33, 35, 36, 37, 37, 38, 40, "…", 191, 193, 195, 197, 197], "ζ = 3/2": [23, 23, 24, 24, 30, 31, 31, 32, 33, 33, 34, 34, 34, 36, 36, 37, 37, 37, 39, 42, 42, 46, 46, 48, 48, "…", 189, 189, 191, 194, 196, 197, 197]}}, "density_of_states": {"bin_width_cm-1": 10, "percent_of_modes": [0, 1, 5, 9, 10, 10, 6, 4, 1, 0, 1, 6, 6, 4, 6, 10, 7, 2, 5, 6]}, "mean_frequency_cm-1": 104, "mean_frequency_by_element_cm-1": {"In": 114, "Te": 98}, "debye_temperature_of_the_mean_frequency_K": 200, "widest_gap_cm-1": 19, "branch_groups": [{"branches": 47, "range_cm-1": [0, 81], "kinetic_energy_percent": {"Te": 61, "In": 39}}, {"branches": 1, "range_cm-1": [100, 102], "kinetic_energy_percent": {"Te": 87, "In": 13}}, {"branches": 54, "range_cm-1": [110, 198], "kinetic_energy_percent": {"Te": 57, "In": 43}}], "zero_point_energy_meV_per_atom": 19.4, "vibrational_free_energy_meV_per_atom": {"50 K": 17, "100 K": 9, "200 K": -23, "298 K": -67, "600 K": -244, "1000 K": -540}, "vibrational_entropy_J_per_K_mol_atoms": {"50 K": 10.6, "100 K": 22.3, "200 K": 37.6, "298 K": 47.2, "600 K": 64.4, "1000 K": 77.1}, "isochoric_heat_capacity_J_per_K_mol_atoms": {"50 K": 13.3, "100 K": 20.1, "200 K": 23.5, "298 K": 24.3, "600 K": 24.8, "1000 K": 24.9}, "isochoric_specific_heat_at_298_K_J_per_g_K": 0.198, "mean_on_site_force_constant_N_per_m": {"In": 112, "Te": 93}, "rms_displacement_along_one_axis_at_298_K_Å": {"In": 0.138, "Te": 0.146}, "rms_displacement_along_one_axis_at_0_K_Å": {"In": 0.045, "Te": 0.045}, "rms_displacement_by_axis_at_298_K_Å": {"In": {"c": 0.133, "perpendicular to c": 0.141}, "Te": {"c": 0.153, "perpendicular to c": 0.143}}}, "structure": {"cell": {"a": 14.998, "c": 19.016}, "sites": [["In", "6c", 0, 0, 0.073], ["In", "18f", -0.001, 0.5789, 0.2512], ["In", "18f", 0.0833, 0.8884, 0.2699], ["Te", "6c", 0, 0, 0.3362], ["Te", "9d", 0.402, 0, 0], ["Te", "9e", 0.8366, 0, 0.5], ["Te", "18f", 0.0297, 0.5642, 0.398], ["Te", "18f", 0.0444, 0.1933, 0.1299]], "relaxed_in": "r²SCAN+rVV10", "starting_structure": "a measured one from the Crystallography Open Database"}, "ground_state": {"method": "r²SCAN+rVV10", "program": "dft", "energy_above_hull_meV_per_atom": 0, "magnetic_order": "none"}, "notes_on_the_results": {"notes": ["The optical frequencies at Γ are without the shift of the longitudinal modes, which takes none above the highest.", "The zone's boundary is listed only where a wave doubles the cell. The softest mode there has 70% of its kinetic energy on Te and 30% on In. Te moves furthest.", "The remaining notes are on the crystal's structure and ground state.", "The ground state's band edges weren't searched for again with spin–orbit coupling, so its gap with that may be too wide."]}, "run_times": {"this_property": ["r²SCAN+rVV10 single point, 158 runs: from 28 s (34 atoms, 32 k-points) to 2.4 min (68 atoms, 16 k-points) on 16 vCPUs (AMD EPYC), summing to 4.4 h.", "r²SCAN DFPT permittivity and Born charges with their ground state (34 atoms, 3×3×3 k-mesh, further k-points of its own for the field's response): 5.3 min on 16 vCPUs (AMD EPYC).", "phonopy, phonon spectrum and thermal properties from given force constants (34 atoms): 5 s on 4 vCPUs (AMD EPYC).", "phonopy, phonon density of states from given force constants (34 atoms): 2 s on 4 vCPUs (AMD EPYC).", "phonopy, phonon dispersion from given force constants (34 atoms): 2 s on 4 vCPUs (AMD EPYC).", "Together these used 72 vCPU-hours."]}}